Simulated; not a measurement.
{"material": "amorphous SiO₂/largely crystalline HfO₂ with an oxide layer of 75% Zr and 25% Nb", "family": "dipole layers between amorphous silica and largely crystalline hafnia", "design": {"dopant": "Nb", "codopant": "Zr", "share": 75}, "added_cations_1e14_per_cm2": {"Nb": 1.81, "Zr": 5.44}, "method": "Learned potentials made this structure. NEP89 quenched the two films, and PET-MAD relaxed them, and then, with every mass set to 25 u, melted the middle of the stack at 5000 K, held it at 3200 K for 4.5 ps, cooled it to 1400 K in 9 ps and then to 100 K, and relaxed it. r²SCAN at 500 eV (PAW, Γ point, dipole correction) then relaxed it for up to 12 steps, towards 0.12 eV/Å. Atoms tagged 0 stayed where the potentials put them, and those tagged 2 moved as one body. The undoped stacks' and crystalline oxides' values were calculated beforehand in the DFT code, with the same PAW files. A threshold shift is the vacuum step of a blank, which is the same stack with a layer of HfO₂, less this stack's.", "check_against_measurements": "This method missed its check: for six elements, differences between mean shifts were 0.32 V off, where 0.25 was allowed and predicting no change gives 0.44. That supports a large change's direction, and not its size. The other quantities are unchecked. No measured shift was compared for Nb. No measured shift was compared for Zr.", "limits": "There is no silicon channel, gate metal or fixed charge, and the layer was put at the interface by hand. The potentials have no explicit long-range electrostatics. PET-MAD's energies favour large dipoles more than r²SCAN's do, so it probably exaggerates differences between layers. The slab's free faces can set its gap. The melt's height is fixed by an assumed volume for each oxide, which the added thickness mostly repeats.", "note": "This is one small glass. Its step scatters from glass to glass by 0.6 to 1.2 V, depending on the layer, so only the mean of many is a prediction. A state's shares are as the DFT code divides it among the atoms, and another division would give other shares.", "zero_of_the_shifts": "The blank only adds HfO₂ to HfO₂, which should shift nothing, yet its vacuum step lies 0.26 ± 0.05 V from that of the stack with no layer, for an unknown cause. So the zero of these shifts is unsure by about that much, and those from the blank were mostly more negative than the measured ones. This layer's mean shift is negative from the blank and positive from the stack with no layer, so the calculation doesn't show which way it moves a threshold.", "threshold_shift_of_all_cells_V": {"mean": -0.087, "standard_error": 0.065, "cells": 128, "mean_from_the_stack_with_no_layer": 0.178}, "r2SCAN": {"vacuum_step_hafnia_less_silica_eV": -0.429, "slab_gap_eV": 3.268, "highest_filled_state_shares": {"O": 0.96, "Si": 0.0, "Hf": 0.04, "Zr": 0.0, "Nb": 0.0}, "lowest_empty_state_shares": {"O": 0.3, "Si": 0.01, "Hf": 0.02, "Zr": 0.08, "Nb": 0.59}, "threshold_shift_V": -0.999, "largest_force_left_eV_per_angstrom": 0.06, "dopants": {"Nb": {"effective_coordination_number": 4.38, "oxygen_bond_angstrom": 1.904, "share_of_its_oxygens_on_Si": 0.2, "share_of_its_oxygens_on_Hf": 0.5}, "Zr": {"effective_coordination_number": 5.63, "oxygen_bond_angstrom": 2.115, "share_of_its_oxygens_on_Si": 0.33, "share_of_its_oxygens_on_Hf": 0.48}}, "Si_O_Si_bridges": 43, "oxygens_on_one_Si": 10, "O_O_bonds": 0}, "structure_from_the_learned_potentials": {"cell_angstrom": [10.5, 10.5, 29.0], "elements": "O Si Si Si O O O Si O O O Si Si O Si O Si Si Si O Si O O Si O O O Si Si O O O O O Si O O Si O O Si O O O O Si O O Si O O O O Si O Si O O O Si Si O O Si O O O O O O O O O O O O O O O Hf O O O Hf O O O Hf O O Hf O Hf O O O O Hf O O O Hf O O Hf O O Hf Hf Hf O O O Hf O Hf O O O O O Hf Hf Hf Hf O O O Hf Hf O O Hf O O O Hf Hf Hf O Hf O O O Zr Nb O O O O Nb Zr O O O O Zr O Zr Zr O Zr O O O O O O O", "tags": "0011110000011011100100011010011000111010011111001101010011111000110111101221211111121212122121112112222112212112212122121212211112221222112122211111111111111111111111111", "positions_angstrom": [[3.377, 3.662, 5.747], [4.443, 4.417, 6.731], [7.218, 6.659, 8.901], [2.892, 7.088, 16.536], [8.525, 4.548, 11.638], [0.305, 5.702, 15.762], [4.053, 10.207, 8.196], [3.452, 9.07, 7.193], [10.32, 10.194, 5.561], [0.429, 7.787, 6.844], [9.6, 4.135, 7.059], [2.387, 9.914, 12.041], [4.055, 0.512, 9.617], [0.727, 4.237, 5.103], [6.291, 3.325, 13.634], [3.305, 1.965, 9.633], [0.71, 7.514, 11.223], [1.226, 7.245, 8.192], [0.24, 4.218, 8.177], [1.008, 5.967, 11.655], [5.361, 7.169, 6.675], [0.87, 9.965, 8.016], [9.397, 2.346, 5.07], [8.719, 8.94, 10.369], [0.757, 1.408, 9.832], [4.699, 8.564, 6.289], [7.644, 2.502, 10.19], [9.644, 3.925, 5.472], [10.428, 0.563, 8.691], [1.777, 8.438, 12.018], [9.29, 10.223, 9.508], [4.219, 6.012, 6.608], [7.773, 5.666, 7.703], [6.551, 6.678, 5.683], [0.768, 1.956, 11.376], [2.898, 4.625, 10.398], [10.005, 3.8, 9.569], [0.819, 9.331, 6.516], [1.326, 0.695, 12.283], [2.749, 7.837, 8.031], [1.814, 3.294, 5.95], [8.324, 7.784, 9.279], [9.72, 2.269, 11.693], [3.086, 10.101, 13.469], [7.778, 6.899, 12.604], [2.194, 4.822, 11.858], [6.019, 4.172, 6.338], [0.948, 5.666, 8.289], [6.18, 2.187, 10.828], [5.244, 3.459, 10.498], [9.992, 1.498, 7.437], [7.545, 9.372, 11.358], [1.41, 1.772, 5.54], [3.84, 3.508, 9.722], [2.364, 9.515, 6.065], [7.235, 5.285, 6.193], [9.778, 8.25, 11.478], [1.592, 3.248, 11.99], [0.814, 7.769, 9.643], [8.946, 3.309, 10.717], [7.322, 5.615, 11.83], [4.112, 3.984, 8.256], [5.928, 7.349, 8.203], [10.37, 1.303, 5.856], [6.789, 5.912, 10.301], [7.576, 2.814, 14.465], [1.483, 3.366, 7.548], [5.567, 0.848, 10.139], [3.285, 10.115, 10.731], [6.276, 4.851, 12.922], [3.223, 5.267, 13.018], [8.346, 4.826, 5.077], [8.684, 0.636, 16.42], [3.398, 5.223, 22.113], [10.397, 10.472, 22.11], [7.149, 9.073, 18.085], [6.897, 7.75, 21.922], [5.102, 1.266, 20.251], [8.697, 3.701, 20.014], [5.222, 10.381, 18.41], [5.07, 3.824, 20.033], [2.852, 5.568, 15.934], [5.207, 9.04, 19.913], [10.398, 3.749, 23.498], [3.276, 9.604, 18.325], [8.646, 2.455, 23.87], [8.655, 1.244, 20.182], [1.648, 1.085, 22.392], [4.073, 1.608, 17.974], [5.147, 7.707, 23.878], [3.398, 3.747, 23.495], [5.366, 9.352, 16.574], [5.149, 1.084, 22.392], [1.499, 7.872, 16.806], [10.412, 6.236, 18.276], [5.956, 7.611, 14.462], [3.396, 2.496, 21.909], [8.633, 10.494, 18.491], [6.804, 4.059, 18.261], [1.651, 4.895, 23.929], [3.398, 10.469, 22.106], [8.648, 6.341, 22.409], [1.647, 2.455, 23.863], [6.879, 1.159, 18.351], [3.274, 8.015, 19.815], [8.648, 10.152, 23.926], [10.398, 5.225, 22.117], [6.993, 7.997, 19.882], [10.397, 9.004, 23.505], [1.32, 9.863, 17.84], [1.389, 9.058, 19.747], [5.148, 2.454, 23.864], [10.39, 2.5, 21.911], [8.574, 5.102, 18.59], [5.148, 4.894, 23.928], [10.413, 7.696, 19.813], [10.389, 7.752, 21.923], [8.645, 7.708, 23.884], [1.744, 1.475, 20.309], [6.896, 2.498, 21.91], [1.414, 10.404, 15.882], [8.647, 1.088, 22.395], [6.847, 2.619, 19.785], [5.15, 6.336, 22.406], [6.899, 3.747, 23.497], [8.622, 6.473, 20.226], [8.737, 9.056, 20.05], [1.704, 6.664, 20.31], [4.061, 2.799, 16.349], [3.398, 9.003, 23.501], [6.9, 5.223, 22.114], [1.649, 10.15, 23.923], [10.468, 2.48, 19.698], [5.147, 10.15, 23.924], [1.645, 7.708, 23.876], [8.65, 4.896, 23.93], [5.142, 5.338, 18.609], [3.424, 2.622, 19.718], [6.898, 9.002, 23.504], [8.595, 8.144, 15.354], [1.648, 6.338, 22.406], [6.899, 10.47, 22.11], [3.395, 7.748, 21.921], [8.374, 6.134, 16.729], [1.914, 1.168, 14.625], [8.87, 1.352, 14.773], [5.074, 3.656, 14.713], [6.148, 2.202, 12.459], [9.989, 3.665, 17.776], [0.053, 0.878, 18.387], [9.965, 7.162, 16.435], [4.681, 9.59, 14.749], [2.124, 2.88, 15.992], [3.592, 7.762, 15.215], [6.773, 6.622, 18.441], [3.625, 6.943, 18.022], [1.283, 4.403, 17.26], [0.068, 2.042, 14.561], [7.685, 8.791, 13.306], [6.78, 7.572, 16.464], [1.588, 3.704, 19.191], [4.562, 5.928, 14.536], [3.96, 1.088, 15.281], [9.984, 8.797, 17.841], [4.963, 6.54, 20.261], [5.498, 5.909, 16.361], [3.636, 4.093, 17.897], [6.245, 10.089, 13.768], [8.957, 10.404, 13.672]]}, "structure_after_r2SCAN": {"cell_angstrom": [10.5, 10.5, 29.0], "elements": "O Si Si Si O O O Si O O O Si Si O Si O Si Si Si O Si O O Si O O O Si Si O O O O O Si O O Si O O Si O O O O Si O O Si O O O O Si O Si O O O Si Si O O Si O O O O O O O O O O O O O O O Hf O O O Hf O O O Hf O O Hf O Hf O O O O Hf O O O Hf O O Hf O O Hf Hf Hf O O O Hf O Hf O O O O O Hf Hf Hf Hf O O O Hf Hf O O Hf O O O Hf Hf Hf O Hf O O O Zr Nb O O O O Nb Zr O O O O Zr O Zr Zr O Zr O O O O O O O", "tags": "0011110000011011100100011010011000111010011111001101010011111000110111101221211111121212122121112112222112212112212122121212211112221222112122211111111111111111111111111", "positions_angstrom": [[3.377, 3.662, 5.747], [4.443, 4.417, 6.731], [7.221, 6.656, 8.889], [2.913, 6.94, 16.322], [8.528, 4.486, 11.599], [0.318, 5.559, 15.462], [4.053, 10.207, 8.196], [3.452, 9.07, 7.193], [10.32, 10.194, 5.561], [0.429, 7.787, 6.844], [9.6, 4.135, 7.059], [2.361, 9.866, 11.967], [4.032, 0.509, 9.6], [0.727, 4.237, 5.103], [6.33, 3.269, 13.554], [3.269, 1.945, 9.597], [0.648, 7.5, 11.193], [1.226, 7.245, 8.192], [0.24, 4.218, 8.177], [0.914, 5.945, 11.603], [5.361, 7.169, 6.675], [0.87, 9.965, 8.016], [9.397, 2.346, 5.07], [8.68, 8.942, 10.307], [0.754, 1.405, 9.81], [4.699, 8.564, 6.289], [7.591, 2.544, 10.058], [9.644, 3.925, 5.472], [10.428, 0.563, 8.691], [1.73, 8.4, 11.986], [9.268, 10.234, 9.481], [4.219, 6.012, 6.608], [7.773, 5.666, 7.703], [6.551, 6.678, 5.683], [0.706, 1.918, 11.36], [2.772, 4.571, 10.319], [10.008, 3.777, 9.554], [0.819, 9.331, 6.516], [1.304, 0.646, 12.219], [2.749, 7.837, 8.031], [1.814, 3.294, 5.95], [8.347, 7.772, 9.214], [9.636, 2.175, 11.62], [3.13, 10.051, 13.343], [7.868, 6.844, 12.531], [2.09, 4.787, 11.787], [6.019, 4.172, 6.338], [0.948, 5.666, 8.289], [6.16, 2.196, 10.754], [5.163, 3.447, 10.522], [9.992, 1.498, 7.437], [7.454, 9.32, 11.247], [1.41, 1.772, 5.54], [3.783, 3.489, 9.703], [2.364, 9.515, 6.065], [7.235, 5.285, 6.193], [9.737, 8.277, 11.427], [1.486, 3.228, 11.958], [0.788, 7.78, 9.624], [8.913, 3.265, 10.653], [7.355, 5.578, 11.787], [4.112, 3.984, 8.256], [5.928, 7.349, 8.203], [10.37, 1.303, 5.856], [6.797, 5.894, 10.272], [7.605, 2.772, 14.393], [1.483, 3.366, 7.548], [5.544, 0.851, 10.092], [3.25, 10.069, 10.658], [6.298, 4.81, 12.858], [3.181, 5.221, 12.875], [8.346, 4.826, 5.077], [8.658, 0.446, 16.202], [3.4, 4.931, 21.855], [10.399, 10.18, 21.852], [7.19, 8.822, 17.834], [6.899, 7.458, 21.664], [5.094, 1.028, 20.013], [8.684, 3.458, 19.734], [5.177, 10.207, 18.241], [5.085, 3.594, 19.791], [2.874, 5.424, 15.726], [5.222, 8.799, 19.676], [10.4, 3.457, 23.24], [3.257, 9.44, 18.154], [8.648, 2.164, 23.612], [8.645, 0.996, 19.947], [1.649, 0.794, 22.134], [4.061, 1.462, 17.78], [5.148, 7.416, 23.62], [3.4, 3.456, 23.237], [5.326, 9.165, 16.432], [5.151, 0.793, 22.134], [1.51, 7.7, 16.595], [10.459, 5.982, 17.991], [5.958, 7.556, 14.254], [3.398, 2.205, 21.651], [8.626, 10.255, 18.271], [6.787, 3.83, 17.986], [1.653, 4.604, 23.671], [3.399, 10.178, 21.848], [8.649, 6.049, 22.152], [1.649, 2.163, 23.605], [6.873, 0.923, 18.124], [3.272, 7.804, 19.595], [8.65, 9.86, 23.668], [10.4, 4.933, 21.859], [7.005, 7.752, 19.639], [10.398, 8.713, 23.247], [1.311, 9.67, 17.669], [1.383, 8.803, 19.542], [5.149, 2.162, 23.606], [10.392, 2.209, 21.653], [8.568, 4.852, 18.295], [5.15, 4.602, 23.67], [10.421, 7.427, 19.564], [10.39, 7.46, 21.665], [8.647, 7.417, 23.626], [1.746, 1.214, 20.031], [6.898, 2.206, 21.652], [1.429, 10.246, 15.73], [8.649, 0.796, 22.137], [6.838, 2.389, 19.539], [5.152, 6.045, 22.148], [6.901, 3.456, 23.24], [8.641, 6.205, 19.943], [8.738, 8.805, 19.832], [1.715, 6.399, 20.04], [4.059, 2.687, 16.178], [3.4, 8.712, 23.243], [6.901, 4.932, 21.856], [1.651, 9.859, 23.665], [10.456, 2.238, 19.464], [5.148, 9.858, 23.666], [1.647, 7.417, 23.618], [8.651, 4.604, 23.672], [5.144, 5.129, 18.383], [3.389, 2.434, 19.503], [6.9, 8.711, 23.246], [8.629, 8.016, 15.134], [1.65, 6.046, 22.148], [6.9, 10.178, 21.852], [3.397, 7.456, 21.663], [8.398, 5.99, 16.486], [1.907, 1.062, 14.523], [8.848, 1.232, 14.6], [5.046, 3.543, 14.536], [6.228, 2.156, 12.37], [9.99, 3.456, 17.498], [0.015, 0.663, 18.15], [9.999, 6.994, 16.166], [4.719, 9.502, 14.618], [2.128, 2.755, 15.811], [3.602, 7.644, 15.017], [6.775, 6.389, 18.191], [3.657, 6.787, 17.794], [1.261, 4.282, 17.086], [0.043, 1.92, 14.458], [7.72, 8.755, 13.202], [6.812, 7.41, 16.256], [1.544, 3.486, 18.996], [4.582, 5.834, 14.331], [3.977, 0.976, 15.149], [9.994, 8.572, 17.637], [4.978, 6.298, 20.02], [5.518, 5.758, 16.114], [3.574, 3.951, 17.723], [6.365, 10.101, 13.81], [9.047, 10.31, 13.458]]}, "run_times": ["melt and quench of 2 cells with the learned potential PET-MAD, 64 runs (169 atoms): 2,537 to 5,374 s each on 4 vCPUs (AMD EPYC, Intel Xeon).", "r²SCAN relaxation, 128 runs (169 atoms): 93 to 1,081 s each on 16 vCPUs (AMD EPYC, Intel Xeon).", "HSE06 single point, 4 runs (169 atoms): 486 to 819 s each on 16 vCPUs (AMD EPYC, Intel Xeon)."]}